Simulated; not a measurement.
{"material": "amorphous Ti₀.₉Al₀.₁O₁.₁₉N₀.₅₁ on GaN", "family": "amorphous insulators on GaN and silicon carbide", "design": {"channel": "GaN", "host": "Ti", "guest": "Al", "share": 0.1, "nitrogen": 0.3}, "what": "one cell of amorphous Ti₀.₉Al₀.₁O₁.₁₉N₀.₅₁", "formula": "Al4Ti36N20O48", "method": "Quenched from the melt with the learned potential PET-MAD, which also gave the vibrations, and relaxed with its cell in r²SCAN (our DFT code). The gap with vibrations is from one snapshot, so its difference from the gap at rest is noisy. A gap is at Γ. It passes over one filled level for every 20 anions, and up to as many empty ones that are spread over fewer than ten atoms. The optical permittivity is from r²SCAN in VASP.", "check_against_measurements": {"summary": "Barriers for holes were compared with 18 photoemission values from three groups, mostly of simple oxides on GaN. A change of insulator within one group's values was 0.63 eV off, against 1.03 eV for predicting no change, but among the metal oxides alone it was hardly better than predicting no change. Barriers for electrons failed the same check (1.6 eV off, no better than no change), and oxynitrides, the interface's own dipole and the other properties are unchecked.", "properties": {"barrier for holes": {"bar": "missed, with an error in a change of 0.63 eV, where 0.5 was allowed and predicting no change gives 1.03", "least_change_taken_as_resolved": "0.65 eV"}}, "failed": {"barrier for electrons": "an error in a change of 1.63 eV, against a bar of 0.50 and 1.60 for predicting no change"}}, "known_limit": "Against 12 measured cases on GaN and SiC, ten of this method's conduction edges were within about 0.8 eV, as often high as low. MgO's was about 3 eV too low, and that of an oxide of Al and Ti 1.5 eV too high. So a change in the barrier for electrons between insulators was no better than predicting none.", "caveats": ["By our own rule, a cell is partly crystallised if its cations' strongest Bragg peak is over half a perfect crystal's. Glassy ones have 0.15 to 0.4 of it, and some lie between.", "The hybrid's gaps of these glasses can miss those of real films by about 2 eV either way. Silica's is 9.9 eV against a measured 8.9 (Afanas'ev and Stesmans, 2000), and MgO's barriers on GaN are 2.3 eV for holes and 0.1 for electrons, against a measured 1.2 and 2.8 (Supardan and colleagues, 2019)."], "quench_ps": 14.4, "partly_crystallised": false, "gap_ev": {"r2scan": 2.469, "hse06": 3.416, "dielectric_dependent_pbe0": 3.467, "dielectric_dependent_pbe0_with_vibrations": 3.325}, "cations": {"Al": {"anions_around": 4.75, "median_bond_angstrom": 1.845}, "Ti": {"anions_around": 5.361, "median_bond_angstrom": 1.954}}, "largest_force_left_ev_angstrom": 0.029, "structure_from_learned_potential": {"lattice_angstrom": [[11.03, 0.0, 0.0], [0.0, 11.03, 0.0], [0.0, 0.0, 11.03]], "sites_fractional": [["Ti", 0.8082, 0.5181, 0.7101], ["O", 0.3336, 0.7515, 0.1041], ["N", 0.9445, 0.0596, 0.885], ["Ti", 0.9728, 0.2019, 0.032], ["Ti", 0.8993, 0.5217, 0.0039], ["Ti", 0.0988, 0.614, 0.7917], ["O", 0.1617, 0.3733, 0.3097], ["Ti", 0.3406, 0.6019, 0.2437], ["Ti", 0.6404, 0.5296, 0.1735], ["O", 0.3398, 0.9919, 0.0868], ["Ti", 0.0377, 0.7163, 0.4392], ["N", 0.4136, 0.5598, 0.6426], ["O", 0.3888, 0.8109, 0.8931], ["Ti", 0.7744, 0.4027, 0.3846], ["Ti", 0.7646, 0.0658, 0.8621], ["Ti", 0.6907, 0.295, 0.6591], ["Ti", 0.1805, 0.2168, 0.5898], ["O", 0.5771, 0.5364, 0.4751], ["Ti", 0.0966, 0.1024, 0.8089], ["O", 0.7563, 0.9316, 0.7666], ["O", 0.4637, 0.0962, 0.9048], ["N", 0.8416, 0.3458, 0.6993], ["O", 0.2788, 0.1783, 0.7469], ["Ti", 0.7588, 0.772, 0.824], ["O", 0.6929, 0.2831, 0.4805], ["O", 0.9046, 0.3251, 0.3377], ["Al", 0.1962, 0.4459, 0.4495], ["N", 0.9195, 0.6133, 0.1413], ["O", 0.794, 0.2215, 0.9816], ["N", 0.4638, 0.9688, 0.3775], ["N", 0.708, 0.0596, 0.3407], ["O", 0.195, 0.1506, 0.4347], ["O", 0.8674, 0.7117, 0.4336], ["O", 0.9893, 0.5337, 0.6905], ["Ti", 0.3829, 0.6996, 0.7472], ["O", 0.1775, 0.5694, 0.1811], ["O", 0.1218, 0.5837, 0.474], ["N", 0.465, 0.5414, 0.1367], ["O", 0.9934, 0.0657, 0.37], ["Ti", 0.3719, 0.884, 0.2521], ["O", 0.8933, 0.0848, 0.1386], ["O", 0.1059, 0.84, 0.0449], ["N", 0.2193, 0.7215, 0.7215], ["Ti", 0.0559, 0.2426, 0.355], ["Ti", 0.7074, 0.8443, 0.0715], ["O", 0.5041, 0.3118, 0.6477], ["N", 0.7843, 0.8531, 0.2297], ["Ti", 0.0706, 0.6836, 0.1213], ["N", 0.169, 0.9498, 0.8481], ["Al", 0.9964, 0.3736, 0.6561], ["O", 0.7417, 0.577, 0.3047], ["O", 0.053, 0.6224, 0.9537], ["Al", 0.4168, 0.4367, 0.0027], ["O", 0.9988, 0.7946, 0.7724], ["O", 0.2164, 0.9274, 0.3096], ["Ti", 0.72, 0.6514, 0.4965], ["N", 0.0616, 0.8535, 0.5267], ["O", 0.5498, 0.3447, 0.9981], ["O", 0.1321, 0.1913, 0.9515], ["O", 0.3909, 0.3437, 0.8453], ["N", 0.2625, 0.3797, 0.0365], ["N", 0.6649, 0.3508, 0.2505], ["Ti", 0.4507, 0.65, 0.4813], ["N", 0.356, 0.5129, 0.3959], ["N", 0.0664, 0.3246, 0.5166], ["O", 0.266, 0.9477, 0.5665], ["O", 0.2906, 0.3525, 0.5522], ["O", 0.5662, 0.1625, 0.1556], ["Ti", 0.6195, 0.9097, 0.3216], ["Ti", 0.446, 0.1716, 0.7619], ["Ti", 0.1309, 0.3905, 0.135], ["Ti", 0.676, 0.2914, 0.0755], ["N", 0.5435, 0.8965, 0.1595], ["O", 0.8229, 0.5948, 0.8602], ["Ti", 0.4441, 0.3899, 0.4914], ["Ti", 0.1387, 0.8693, 0.682], ["O", 0.0709, 0.2272, 0.1765], ["Ti", 0.2202, 0.3284, 0.8727], ["O", 0.6687, 0.1681, 0.7644], ["Ti", 0.5112, 0.0401, 0.0583], ["O", 0.7417, 0.4591, 0.0591], ["N", 0.3887, 0.7349, 0.3385], ["O", 0.1926, 0.484, 0.8122], ["Ti", 0.6063, 0.2063, 0.3283], ["Ti", 0.1361, 0.9848, 0.4367], ["O", 0.027, 0.7586, 0.2773], ["Ti", 0.2673, 0.884, 0.985], ["O", 0.6186, 0.7705, 0.9051], ["N", 0.4468, 0.577, 0.8904], ["O", 0.0894, 0.2838, 0.7485], ["O", 0.4494, 0.7861, 0.6106], ["O", 0.6496, 0.4545, 0.7367], ["O", 0.4781, 0.0598, 0.6437], ["O", 0.6427, 0.6829, 0.1027], ["Ti", 0.481, 0.696, 0.0097], ["O", 0.8056, 0.5007, 0.5237], ["O", 0.0873, 0.071, 0.6407], ["O", 0.618, 0.77, 0.4336], ["Ti", 0.4821, 0.4625, 0.7562], ["Ti", 0.426, 0.943, 0.5436], ["Al", 0.8552, 0.7039, 0.2674], ["N", 0.9916, 0.3799, 0.0218], ["N", 0.8457, 0.8229, 0.9688], ["O", 0.4639, 0.2608, 0.394], ["Ti", 0.9955, 0.887, 0.9148], ["O", 0.6712, 0.0026, 0.9916], ["O", 0.7386, 0.6825, 0.6598], ["Ti", 0.8589, 0.0122, 0.2745]]}, "structure_after_r2scan": {"lattice_angstrom": [[11.284, 0.045, -0.011], [0.045, 10.933, 0.079], [-0.011, 0.079, 10.854]], "sites_fractional": [["Ti", 0.8083, 0.5181, 0.7131], ["O", 0.3362, 0.7507, 0.1039], ["N", 0.9476, 0.059, 0.889], ["Ti", 0.9721, 0.2033, 0.0344], ["Ti", 0.8976, 0.5216, 0.0071], ["Ti", 0.0968, 0.6158, 0.7921], ["O", 0.1604, 0.372, 0.309], ["Ti", 0.3395, 0.6034, 0.2412], ["Ti", 0.6383, 0.5269, 0.1725], ["O", 0.3424, 0.993, 0.0832], ["Ti", 0.0313, 0.7128, 0.4431], ["N", 0.4143, 0.5571, 0.6438], ["O", 0.3924, 0.8134, 0.8918], ["Ti", 0.7742, 0.3968, 0.3831], ["Ti", 0.7704, 0.0641, 0.864], ["Ti", 0.6954, 0.2951, 0.6604], ["Ti", 0.1787, 0.2154, 0.5911], ["O", 0.5742, 0.5341, 0.4738], ["Ti", 0.0951, 0.1025, 0.814], ["O", 0.7611, 0.935, 0.7592], ["O", 0.4674, 0.1027, 0.9024], ["N", 0.8443, 0.3443, 0.7032], ["O", 0.2774, 0.1797, 0.749], ["Ti", 0.7571, 0.7758, 0.8183], ["O", 0.6963, 0.2759, 0.4802], ["O", 0.9042, 0.3231, 0.3355], ["Al", 0.1966, 0.4444, 0.4494], ["N", 0.9214, 0.61, 0.1469], ["O", 0.797, 0.2242, 0.9792], ["N", 0.4644, 0.9729, 0.3731], ["N", 0.7068, 0.0553, 0.3447], ["O", 0.1902, 0.1489, 0.4333], ["O", 0.8635, 0.7088, 0.4356], ["O", 0.9864, 0.5348, 0.6915], ["Ti", 0.38, 0.6987, 0.7491], ["O", 0.1794, 0.5701, 0.1787], ["O", 0.1231, 0.5832, 0.4742], ["N", 0.4662, 0.5431, 0.138], ["O", 0.9924, 0.0637, 0.3698], ["Ti", 0.3724, 0.8877, 0.2501], ["O", 0.8874, 0.0895, 0.1442], ["O", 0.1084, 0.8391, 0.0473], ["N", 0.2194, 0.7223, 0.7251], ["Ti", 0.0527, 0.2402, 0.3554], ["Ti", 0.7062, 0.8457, 0.0684], ["O", 0.5084, 0.3128, 0.6501], ["N", 0.7804, 0.8525, 0.2297], ["Ti", 0.0692, 0.6837, 0.1252], ["N", 0.1709, 0.9513, 0.8501], ["Al", 0.9955, 0.3743, 0.6569], ["O", 0.7389, 0.5757, 0.3038], ["O", 0.0485, 0.6247, 0.9557], ["Al", 0.4178, 0.4367, 0.0046], ["O", 0.0042, 0.7973, 0.7714], ["O", 0.2175, 0.9266, 0.3014], ["Ti", 0.7163, 0.6466, 0.4931], ["N", 0.0646, 0.8517, 0.5245], ["O", 0.5542, 0.3532, 0.9969], ["O", 0.1311, 0.1931, 0.9544], ["O", 0.3902, 0.3468, 0.8457], ["N", 0.2657, 0.3784, 0.0376], ["N", 0.6642, 0.3476, 0.25], ["Ti", 0.4523, 0.6512, 0.4804], ["N", 0.354, 0.5132, 0.3962], ["N", 0.0665, 0.3257, 0.5162], ["O", 0.2645, 0.9467, 0.5625], ["O", 0.29, 0.3472, 0.5512], ["O", 0.5673, 0.1631, 0.1545], ["Ti", 0.6178, 0.9075, 0.3193], ["Ti", 0.441, 0.1769, 0.758], ["Ti", 0.1338, 0.3888, 0.1348], ["Ti", 0.6778, 0.2905, 0.0732], ["N", 0.5427, 0.8928, 0.1554], ["O", 0.8235, 0.5991, 0.8615], ["Ti", 0.4404, 0.3908, 0.494], ["Ti", 0.1398, 0.8732, 0.6822], ["O", 0.0718, 0.2249, 0.1771], ["Ti", 0.2221, 0.3278, 0.8724], ["O", 0.6749, 0.1665, 0.7647], ["Ti", 0.5124, 0.0418, 0.0567], ["O", 0.7462, 0.4583, 0.0614], ["N", 0.3882, 0.7358, 0.3378], ["O", 0.1901, 0.485, 0.8133], ["Ti", 0.605, 0.2026, 0.3316], ["Ti", 0.1364, 0.9819, 0.4294], ["O", 0.0221, 0.7607, 0.2793], ["Ti", 0.2688, 0.8833, 0.9843], ["O", 0.6211, 0.776, 0.9008], ["N", 0.4485, 0.5798, 0.8911], ["O", 0.091, 0.2837, 0.7478], ["O", 0.446, 0.7852, 0.6091], ["O", 0.6539, 0.4542, 0.7378], ["O", 0.4723, 0.0627, 0.6399], ["O", 0.6429, 0.6811, 0.0991], ["Ti", 0.4838, 0.6995, 0.0112], ["O", 0.7999, 0.4958, 0.524], ["O", 0.0898, 0.0679, 0.6431], ["O", 0.6137, 0.7678, 0.4316], ["Ti", 0.4887, 0.4633, 0.76], ["Ti", 0.4215, 0.9446, 0.541], ["Al", 0.8522, 0.702, 0.2682], ["N", 0.9937, 0.3808, 0.0231], ["N", 0.8448, 0.8281, 0.9673], ["O", 0.4678, 0.2613, 0.3977], ["Ti", 0.9959, 0.8836, 0.9183], ["O", 0.6695, 0.0064, 0.9906], ["O", 0.7371, 0.6821, 0.6579], ["Ti", 0.8554, 0.0096, 0.2793]]}, "run_times": ["r²SCAN and HSE06 on the channel's crystal in our DFT code (4 atoms): 11 s on 16 vCPUs (Intel Xeon).", "melt, quench and vibrations of the glass with PET-MAD, 6 runs (108 atoms): 963 to 1,600 s each on 4 vCPUs (AMD EPYC, Intel Xeon).", "r²SCAN relaxation of the glass in our DFT code, 6 runs (108 atoms): 218 to 569 s each on 16 vCPUs (Intel Xeon).", "levels of the glass in our DFT code, once with HSE06 and twice with dielectric-dependent PBE0, 6 runs (108 atoms): 482 to 728 s each on 16 vCPUs (Intel Xeon).", "melt and quench of the insulator on the channel with PET-MAD, 10 runs (292 atoms): 790 to 1,456 s each on 16 vCPUs (AMD EPYC, Intel Xeon).", "r²SCAN relaxation of the stack in our DFT code, 10 runs (382 atoms): 451 to 1,203 s each on 16 vCPUs (Intel Xeon)."]}